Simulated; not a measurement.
{"formula": "MgGeN2", "space_group": "Pna2_1", "property": "band gap under pressure", "method": {"name": "r²SCAN, from cells of slightly less and more volume with the shape and atoms relaxed, at 0 K", "program": "dft", "known_error": "In our tests of r²SCAN on nine mostly stiff crystals without moments, the gap's dE/d ln V was on average 1.0 eV from the measured one and its dE/dP 7 meV per GPa, though a soft crystal's error per GPa can be many times that."}, "notes": ["The remaining notes are on the crystal's structure and ground state.", "The gap in r²SCAN is typically 20 to 30% too narrow, by our tests."], "values": {"gap_slope_with_pressure_meV_per_GPa": 44.1, "gap_slope_with_log_volume_eV": -7.16, "least_direct_gap_slope_with_log_volume_eV": -7.16, "hydrostatic_bulk_modulus_GPa": 162}, "structure": {"cell": {"a": 5.498, "b": 6.606, "c": 5.171}, "sites": [["Mg", "4a", 0.0849, 0.1234, 0], ["Ge", "4a", 0.0736, 0.6258, 0.0078], ["N", "4a", 0.0598, 0.6066, 0.3673], ["N", "4a", 0.1006, 0.1439, 0.406]], "relaxed_in": "r²SCAN", "starting_structure": "a calculated one from the Materials Project"}, "ground_state": {"method": "r²SCAN", "program": "dft", "energy_above_hull_meV_per_atom": 0, "band_gap_eV": 3.35, "magnetic_order": "none"}, "notes_on_the_results": {"notes": ["With 2% less and more volume (steps of 0.02 in ln V), and the shape and atoms relaxed, the pressure changes by +3.38 and −3.11 GPa, which is a bulk modulus of 162 GPa. Each 1% of volume changes a by 0.33%, b by 0.31% and c by 0.36%.", "The r²SCAN gap changes by +144 meV when squeezed and by −142 meV when stretched, so dE/d ln V is −7.16 eV and dE/dP is 44.1 meV per GPa.", "The gap stays direct, so the least direct gap has nearly the same slope.", "The remaining notes are on the crystal's structure and ground state.", "An estimate puts this formula's other structure higher. It rests on a stored DFT result in the DFT code's r²SCAN+rVV10, shifted by a fit to the scale of the DFT code's r²SCAN. Only the shift depends on a structure that a learned potential relaxed."]}, "run_times": {"this_property": ["r²SCAN relaxation in a fixed cell, 6 runs (16 atoms, 200 k-points): from 12 s (2 steps) to 68 s (5 steps) on 16 vCPUs, summing to 3.4 min.", "r²SCAN single point with band energies, 3 runs (16 atoms, bands at 42 k-points): from 11 s to 58 s (both of those: 54 k-points) on 4 vCPUs, summing to 82 s.", "Together these used 60 vCPU-minutes."]}}